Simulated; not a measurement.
{"formula": "HfSe3", "space_group": "P2_1/m", "property": "infrared spectrum", "method": {"name": "r²SCAN+rVV10, from the harmonic vibrations at Γ and the Born charges, with the response to a field in r²SCAN", "program": "dft", "known_error": "In our tests of r²SCAN on 200 measured infrared and Raman lines of 41 crystals, half of the frequencies were within 1.6% and nine in ten within 7%, soft ones worst, but no intensity was compared with a measurement."}, "notes": ["By symmetry, the optical modes are 8Ag + 4Bg, seen in Raman spectra alone; and 3Au + 6Bu, seen in infrared spectra alone.", "The lines are at their harmonic, transverse frequencies. Stability away from Γ wasn't calculated. Only some are described one by one, mostly the strongest. Intensities are areas, averaged over directions and for a mole of the formula as it's written. A relative one has the largest as 100, and is null where symmetry forbids the line. Brackets give the direction of the field that is absorbed. Only the main shares of the kinetic energy are given.", "The values leave out spin–orbit coupling.", "The remaining notes are on the crystal's structure and ground state.", "With spin–orbit coupling a gap in r²SCAN+rVV10 is usually too narrow, so it needn't be nearer the real one than the gap without."], "caution": "The crystal's structure or ground state is in some doubt; see the notes after the results.", "structure": {"cell": {"a": 5.404, "b": 3.726, "c": 9.463, "beta": 97.66}, "sites": [["Hf", "2e", 0.2139, 0.25, 0.3435], ["Se", "2e", 0.047, 0.25, 0.8259], ["Se", "2e", 0.6118, 0.25, 0.8307], ["Se", "2e", 0.7372, 0.25, 0.4469]], "relaxed_in": "r²SCAN+rVV10", "starting_structure": "a calculated one from the Materials Project"}, "values": {"infrared_active_lines": 9, "strongest_line_cm-1": 155, "its_intensity_km_per_mol": 300, "total_intensity_km_per_mol": 454, "highest_polar_longitudinal_frequency_cm-1": 294, "lines": [{"frequency_cm-1": 50, "symmetry": "Ag", "relative_intensity": null, "raman_active": true, "kinetic_energy": "Se 85%, Hf 15%", "motion": "shifts Se₂ groups"}, {"frequency_cm-1": 133, "symmetry": "Bu (⊥ b)", "relative_intensity": 13, "raman_active": false, "kinetic_energy": "Se 99%", "motion": "stretches Hf–Se"}, {"frequency_cm-1": 155, "symmetry": "Au (∥ b)", "relative_intensity": 100, "raman_active": false, "kinetic_energy": "Hf 54%, Se 46%", "motion": "stretches Hf–Se"}, {"frequency_cm-1": 180, "symmetry": "Bu (⊥ b)", "relative_intensity": 18, "raman_active": false, "kinetic_energy": "Se 53%, Hf 47%", "motion": "stretches Hf–Se"}, {"frequency_cm-1": 222, "symmetry": "Bu (⊥ b)", "relative_intensity": 9, "raman_active": false, "kinetic_energy": "Se 69%, Hf 31%", "motion": "stretches Hf–Se"}, {"frequency_cm-1": 290, "symmetry": "Bu (⊥ b)", "relative_intensity": 8, "raman_active": false, "kinetic_energy": "Se 97%", "motion": "stretches Se–Se"}, {"frequency_cm-1": 292, "symmetry": "Ag", "relative_intensity": null, "raman_active": true, "kinetic_energy": "Se 96%", "motion": "stretches Se–Se"}], "all_absorbing_lines_cm-1": [56, 57, 133, 133, 155, 168, 180, 222, 290], "their_relative_intensities": [0, 1, 1, 13, 100, 1, 18, 9, 8]}, "ground_state": {"method": "r²SCAN+rVV10", "program": "dft", "energy_above_hull_meV_per_atom": 0, "magnetic_order": "none"}, "notes_on_the_results": {"notes": ["The Born charges, as means over directions and each element's atoms, are 3.40 for Hf and −1.13 for Se.", "The remaining notes are on the crystal's structure and ground state.", "At its size, the gap in r²SCAN+rVV10 is typically 20 to 40% too narrow, by our tests, and can be under half the real one."]}, "run_times": {"this_property": ["r²SCAN+rVV10 finite-difference Γ-point phonons with their ground state (8 atoms, 126 k-points): 2.1 min on 16 vCPUs (AMD EPYC).", "r²SCAN DFPT permittivity and Born charges with their ground state (8 atoms, 126 k-points, 1,728-point k-mesh for the field's response in a reduced basis): 4.8 min on 16 vCPUs (AMD EPYC).", "Together these used 1.9 vCPU-hours."]}}